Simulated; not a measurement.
{"formula": "KBiCd2F8", "space_group": "Pmmm", "property": "spin–orbit splittings at the band edges", "method": {"name": "r²SCAN with spin–orbit coupling", "program": "dft", "known_error": "In our tests on 11 semiconductors with no atom heavier than tellurium, r²SCAN's split-off energies were typically 5% under the measured ones (in Carrier and Wei, arXiv:cond-mat/0403409), while its gaps are usually too narrow, and its spin splittings have had only one test against measurement (Sakano et al., arXiv:1205.3005)."}, "notes": ["The bands, and so the gap, were made self-consistent with spin–orbit coupling, with no atom moved.", "The crystal has an inversion, which with time reversal keeps every level twofold, so no band's spins are split.", "Coordinates of k are in the reciprocal axes of the conventional cell.", "The remaining notes are on the crystal's structure and ground state.", "Without spin–orbit coupling, the gap in r²SCAN of a compound of Pb, Bi or Po can be far wider than the real one, as it is in PbTe and Bi₂Te₃.", "With spin–orbit coupling a gap in r²SCAN is usually too narrow, so it needn't be nearer the real one than the gap without."], "values": {"r²SCAN_gap_without_the_coupling_eV": 4.53, "r²SCAN_gap_with_the_coupling_eV": 4.24, "valence_top_at": "zone-boundary point k = (0.5, 0.5, 0)", "conduction_bottom_at": "zone-boundary point k = (0, 0.5, 0)", "valence_spin_splitting_meV": 0, "valence_spin_splitting_coefficient_α_eV_Å": 0, "conduction_spin_splitting_meV": 0, "conduction_spin_splitting_coefficient_α_eV_Å": 0}, "structure": {"cell": {"a": 3.977, "b": 5.659, "c": 7.794}, "sites": [["K", "1a", 0, 0, 0], ["Bi", "1c", 0, 0, 0.5], ["Cd", "2t", 0.5, 0.5, 0.2357], ["F", "2o", 0.5, 0.2756, 0], ["F", "2p", 0.5, 0.2433, 0.5], ["F", "4u", 0, 0.2681, 0.2749]], "relaxed_in": "r²SCAN", "starting_structure": "a calculated one from the Alexandria database"}, "ground_state": {"method": "r²SCAN", "program": "dft", "energy_above_hull_meV_per_atom": 60, "magnetic_order": "none"}, "notes_on_the_results": {"notes": ["Without the coupling, neither edge is a threefold level that lies clear of the other bands, so no split-off energy is given."]}, "run_times": {"this_property": ["r²SCAN+SOC single point with band energies (12 atoms, 48 k-points, with a search for the band edges over many further k-points): 11 s on 16 vCPUs (Intel Xeon)."]}}